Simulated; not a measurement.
{"guest": "Ga", "face": "Ir(111)", "about": "Ga in place of Ir, from the face inwards. That bears on whether it gathers at the face of a growing film of Ir, or is buried in it. The face was cut from the crystal with a = 3.86 Å.", "method": "Plane-wave PAW DFT in VASP 6.6.1, with its usual datasets at 450 eV. rev-vdW-DF2 made the structures, from the proposals of the learned potential PET-MAD. RPBE, BEEF-vdW and r²SCAN+rVV10 are single points on those, with all lengths scaled to each one's own lattice. The face is an ideal one, in a small cell with no other defect, and energies are electronic unless they say otherwise. The slab is Ir54, 11.1 Å thick with its lowest 18 atoms held, in a cell of 0.58 nm² by 24.6 Å. Its k-mesh is 3×3 for structures and 4×4 shifted for energies, which are extrapolated from a Gaussian smearing of 0.2 eV, and have a dipole correction. The slab's runs have no spin, and each state was tested for a magnet from one start in rev-vdW-DF2. Against rev-vdW-DF2's, lengths are +0.7% in RPBE, +0.6% in BEEF-vdW, -0.4% in r²SCAN+rVV10. The guest is counted from GaH3 less 3/2 H2, in the gas, and the atom that it replaces from solid Ir.", "search": "One Ir atom was replaced in each of 3 of its planes. At each site, PET-MAD relaxed 32 starts up to 1.5 Å off the site, and DFT the lowest one or two that stayed within 2.4 Å of it and left the other atoms on theirs. Any structure in which whole planes of the film had slid was set aside, even if lower, since these values are for the unfaulted film. The guest may be lower between the atoms, on top of the face, or where a neighbour has filled the site, none of which is sought here, and nor is any barrier.", "known_errors": ["Our check against measurements, mostly quoted ones, had only lone atoms in pure metals, with no halogen and only two on a lattice site. It added the interstitials' zero-point energies. For the deepest H's energy against the enthalpy of solution in the bulk, in 14 cases (H), rev-vdW-DF2 was off by a mean 0.11 eV (24% of their mean size), and by 21% in the changes between them, which met our mark. The first figure is 42% in RPBE, 52% in BEEF-vdW and 23% in r²SCAN+rVV10. For the face's state against the deepest, beside the enthalpy of segregation, in 15 cases (C, S, Si and H), rev-vdW-DF2 was off by a mean 0.29 eV (23% of their mean size), and by 56% in the changes between them, which missed our mark. The first figure is 25% in RPBE, 25% in BEEF-vdW and 30% in r²SCAN+rVV10. Those on a lattice site were off by 0.70 eV (50%) and 0.75 eV (79%), against measurements that we had marked beforehand as weak.", "In random samples, the differences between a case's states and tops moved by a mean 0.01 eV (1% of their mean size) and at most 0.10 eV, in 174 cases, with two more k-points each way in rev-vdW-DF2. Lone atoms' formation energies then moved by a mean 0.01 eV (1% of their mean size) and at most 0.14 eV, in 171 cases. The Bader charges' grid wasn't tested.", "Our DFT code, a second code with its own datasets, differed on the energies between states and tops by a mean 0.02 eV (1% of their mean size) and at most 0.14 eV, in 122 cases, and in r²SCAN+rVV10 by a mean 0.02 eV (1% of their mean size) and at most 0.15 eV, in 122 cases. It didn't repeat the formation energies.", "On lattice sites, a larger slab moved those differences in rev-vdW-DF2 by a mean 0.11 eV (13% of their mean size) and at most 0.53 eV, in 18 cases, and the formation energies by a mean 0.09 eV (5% of their mean size) and at most 0.59 eV, in 20 cases.", "Between the atoms, a larger slab moved those differences in rev-vdW-DF2 by a mean 0.08 eV (4% of their mean size) and at most 0.37 eV, in 9 cases, and the formation energies by a mean 0.05 eV (4% of their mean size) and at most 0.20 eV, in 9 cases.", "With three times the starts, on the same potential, 1 of 119 states and 1 of 15 tops were new or over 0.05 eV lower."], "sites": [{"site_under_the_outermost_atoms_Å": 0.0, "the_guest_lies": "in the site", "formation_energy_eV": {"rev-vdW-DF2": -2.73, "RPBE": -2.32, "BEEF-vdW": -2.56, "r²SCAN+rVV10": -2.89, "range": "0.57 eV, 22% of their mean size", "signs": "agree"}, "energy_over_that_at_4.4_Å_eV": {"rev-vdW-DF2": -1.13, "RPBE": -1.01, "BEEF-vdW": -1.04, "r²SCAN+rVV10": -1.05, "range": "0.12 eV, 11% of their mean size", "signs": "agree"}, "in_rev-vdW-DF2": {"move_off_the_site_Å": 0.23, "height_over_the_clean_face's_outermost_atoms_Å": 0.23, "nearest_neighbours_Å": {"Ir": [2.77, 2.77, 2.77, 2.77, 2.77, 2.77, 2.87, 2.87, 2.87]}, "bader_charge_e": 0.59, "largest_move_of_a_film_atom_Å": 0.03, "it_and_its_neighbours_Å": "Ga 0.00 0.00 0.23; Ir 1.39 -2.39 0.00; Ir 2.76 -0.01 0.00; Ir -1.39 -2.39 0.00; Ir 1.38 2.40 0.00; Ir -2.76 -0.01 0.00; Ir -1.38 2.40 0.00; Ir 0.00 -1.56 -2.18; Ir 1.35 0.78 -2.18; Ir -1.35 0.78 -2.18"}}, {"site_under_the_outermost_atoms_Å": 2.2, "the_guest_lies": "in the site", "formation_energy_eV": {"rev-vdW-DF2": -2.0, "RPBE": -1.7, "BEEF-vdW": -1.93, "r²SCAN+rVV10": -2.32, "range": "0.62 eV, 31% of their mean size", "signs": "agree"}, "energy_over_that_at_4.4_Å_eV": {"rev-vdW-DF2": -0.4, "RPBE": -0.4, "BEEF-vdW": -0.41, "r²SCAN+rVV10": -0.48, "range": "0.08 eV, 19% of their mean size", "signs": "agree"}, "in_rev-vdW-DF2": {"move_off_the_site_Å": 0.01, "height_over_the_clean_face's_outermost_atoms_Å": -2.19, "nearest_neighbours_Å": {"Ir": [2.67, 2.68, 2.68, 2.72, 2.72, 2.72, 2.72, 2.72, 2.72, 2.72, 2.72, 2.72]}, "bader_charge_e": 0.9, "largest_move_of_a_film_atom_Å": 0.03, "it_and_its_neighbours_Å": "Ga 0.00 0.00 -2.19; Ir 1.34 -0.78 -0.01; Ir 0.00 1.56 -0.01; Ir -1.35 -0.78 -0.01; Ir -2.72 0.00 -2.18; Ir 1.36 2.36 -2.18; Ir 1.36 -2.36 -2.18; Ir -1.36 -2.36 -2.18; Ir -1.36 2.36 -2.18; Ir -1.37 0.79 -4.41; Ir 2.72 0.00 -2.18; Ir 1.37 0.79 -4.41; Ir 0.00 -1.58 -4.41"}}, {"site_under_the_outermost_atoms_Å": 4.4, "the_guest_lies": "in the site", "formation_energy_eV": {"rev-vdW-DF2": -1.6, "RPBE": -1.31, "BEEF-vdW": -1.52, "r²SCAN+rVV10": -1.84, "range": "0.53 eV, 34% of their mean size", "signs": "agree"}, "in_rev-vdW-DF2": {"move_off_the_site_Å": 0.01, "height_over_the_clean_face's_outermost_atoms_Å": -4.41, "nearest_neighbours_Å": {"Ir": [2.73, 2.73, 2.73, 2.73, 2.73, 2.73, 2.74, 2.74, 2.74, 2.74, 2.74, 2.74]}, "bader_charge_e": 0.81, "largest_move_of_a_film_atom_Å": 0.03, "it_and_its_neighbours_Å": "Ga 0.00 0.00 -4.41; Ir 1.37 -2.37 -4.40; Ir 2.73 0.00 -4.40; Ir -1.37 -2.37 -4.40; Ir 1.36 2.37 -4.40; Ir -2.73 0.00 -4.40; Ir -1.36 2.37 -4.40; Ir 0.00 -1.58 -6.64; Ir -1.37 0.79 -6.64; Ir 1.37 0.79 -6.64; Ir 0.00 1.57 -2.16; Ir 1.36 -0.79 -2.16; Ir -1.36 -0.79 -2.16"}}], "run_times": ["rev-vdW-DF2 single points on a crystal at several volumes in VASP (1 atoms): 359 s on 16 vCPUs (AMD EPYC).", "RPBE single points on a crystal at several volumes in VASP (1 atoms): 35 s on 16 vCPUs (AMD EPYC).", "BEEF-vdW single points on a crystal at several volumes in VASP (1 atoms): 226 s on 16 vCPUs (Intel Xeon).", "r²SCAN+rVV10 single points on a crystal at several volumes in VASP (1 atoms): 80 s on 16 vCPUs (AMD EPYC).", "a search with the learned potential PET-MAD, 4 runs (54 atoms): 49 to 75 s each on 16 vCPUs (AMD EPYC).", "rev-vdW-DF2 relaxation of a slab in VASP, with the learned potential PET-MAD choosing the steps, 5 runs (54 atoms): 878 to 1,601 s each on 16 vCPUs (AMD EPYC).", "rev-vdW-DF2 single point on a slab in VASP, with Bader's charges by critic2, 4 runs (54 atoms): 440 to 1,093 s each on 16 vCPUs (AMD EPYC).", "RPBE, BEEF-vdW and r²SCAN+rVV10 single points on a slab in VASP, 4 runs (54 atoms): 2,063 to 2,473 s each on 16 vCPUs (AMD EPYC, Intel Xeon).", "rev-vdW-DF2 test for spin in VASP, 4 runs (54 atoms): 1,408 to 15,898 s each on 16 vCPUs (AMD EPYC, Intel Xeon).", "rev-vdW-DF2 relaxation of a molecule, and its single points in four functionals, in VASP, 2 runs (2 to 4 atoms): 132 to 321 s each on 16 vCPUs (AMD EPYC)."]}